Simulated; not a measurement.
{"material": "amorphous Ca₃₆Al₃₃Si₃₁ oxide", "nominal_atomic_percent": {"Al": 13.33, "Ca": 14.55, "O": 59.6, "Si": 12.53}, "how_its_cells_were_made": "The learned potential PET-MAD-S 1.6 cooled 6 melts of about 103 atoms (starting temperature 3900 to 4100 K) at 86 to 91 K/ps, with its pressure corrected to DFT's, to 45% of their starting temperature, and then to 300 K in a few ps. VASP, in r²SCAN+rVV10 without spin, then relaxed each glass's atoms and volume at 0 K. Springs kept the hot anions from pairing. So fast a quench leaves more disorder than a real glass has, and the composition may really crystallise or unmix.", "cell": "Number 3 of 6. One cell's values scatter about the glass's.", "atoms_in_the_cell": {"Al": 14, "Ca": 15, "O": 62, "Si": 13}, "structure": {"method": "A learned potential's quench, last relaxed in r²SCAN+rVV10 by our DFT code.", "cubic_cell_side_angstrom": 11.188, "positions_angstrom": {"Al": [[1.72, 8.71, 2.74], [11.05, 0.21, 8.8], [4.7, 9.23, 2.56], [3.61, 7.42, 8.51], [4.46, 5.32, 0.12], [2.83, 3.05, 4.7], [10.82, 7.16, 8.06], [10.44, 1.65, 0.25], [0.58, 4.33, 8.24], [9.65, 4.07, 4.48], [9.18, 3.57, 9.54], [6.63, 11.17, 9.28], [6.94, 7.31, 4.06], [8.74, 5.75, 2.07]], "Ca": [[6.13, 8.65, 10.61], [6.47, 2.62, 10.43], [2.85, 0.03, 9.99], [6.29, 4.21, 2.97], [3.57, 6.07, 3.17], [7.39, 2.67, 6.74], [0.84, 5.4, 11.12], [5.05, 5.75, 6.34], [8.39, 9.17, 7.25], [1.82, 11.05, 4.51], [8.28, 1.57, 2.34], [4.89, 9.85, 6.77], [9.65, 9.27, 2.67], [0.91, 5.91, 5.16], [3.43, 2.75, 1.63]], "O": [[9.5, 8.87, 0.37], [4.36, 3.82, 10.33], [9.61, 5.52, 5.46], [3.2, 9.55, 3.31], [5.34, 1.66, 6.1], [5.52, 10.17, 1.35], [2.8, 1.77, 5.91], [1.77, 2.29, 3.46], [3.91, 0.46, 7.99], [10.03, 6.31, 0.96], [9.29, 2.92, 7.93], [7.25, 5.0, 6.6], [3.87, 8.42, 10.1], [8.97, 2.5, 10.92], [1.64, 7.1, 3.39], [9.08, 6.86, 7.68], [0.56, 5.85, 7.43], [9.69, 0.12, 0.82], [3.52, 0.69, 0.94], [2.27, 9.74, 6.23], [7.47, 5.16, 0.97], [6.09, 8.89, 3.72], [2.96, 6.27, 0.01], [7.01, 1.51, 8.62], [7.54, 10.51, 10.73], [5.25, 0.41, 10.35], [11.02, 8.7, 7.16], [6.48, 9.65, 8.49], [5.7, 6.1, 4.09], [4.66, 7.75, 7.18], [8.23, 7.22, 2.87], [1.99, 4.0, 9.24], [0.45, 9.77, 3.26], [1.99, 7.94, 8.23], [6.02, 1.71, 1.34], [4.13, 3.18, 7.76], [0.05, 4.2, 3.75], [1.52, 3.98, 1.5], [7.71, 7.43, 5.63], [3.88, 5.66, 8.48], [10.73, 2.28, 1.9], [7.06, 10.27, 5.79], [6.97, 2.34, 4.2], [10.66, 4.45, 9.61], [5.48, 0.13, 3.97], [1.94, 8.61, 0.92], [5.76, 6.24, 10.55], [10.81, 7.28, 9.84], [8.63, 4.31, 3.08], [10.6, 0.77, 7.18], [4.57, 4.68, 1.69], [0.5, 3.2, 6.91], [1.27, 10.4, 8.61], [9.7, 10.4, 9.36], [7.65, 4.51, 9.63], [8.14, 7.07, 10.43], [9.54, 2.57, 5.41], [4.39, 2.63, 3.82], [4.41, 7.81, 1.49], [8.05, 10.72, 3.3], [2.94, 4.74, 4.98], [0.34, 1.25, 10.14]], "Si": [[9.12, 10.33, 10.86], [10.35, 2.32, 6.83], [1.38, 9.23, 7.46], [9.68, 7.36, 10.94], [5.54, 1.69, 4.46], [5.12, 0.45, 0.79], [3.55, 4.16, 8.93], [3.96, 1.71, 7.04], [0.67, 3.2, 2.63], [3.22, 7.86, 0.33], [7.27, 5.7, 10.65], [6.81, 10.34, 4.23], [8.4, 6.12, 6.39]]}}, "density": {"method": "The volume that VASP's r²SCAN+rVV10 gave after the learned potential's quench.", "known_error": "It was 4% from the measured density (root mean square) in 45 oxide glasses and dense films.", "g_per_cm3": 2.77}, "thermal_conductivity": {"method": "Calculated by the harmonic theory of Allen and Feldman, in r²SCAN+rVV10 without spin, by our plane-wave PAW DFT code. That relaxed the cell's atoms again at its volume, to 0.003 eV/Å, and found its force constants by perturbation theory, at 500 eV and Γ. They were interpolated to 4×4×4 wavevectors, with the long-ranged forces of the Born charges. A mode's diffusivity sums its couplings to the others by the heat flux, and we gave that sum's delta function a Gaussian's standard deviation of 1.2 meV, which is four spacings of the lower half of the modes. The modes have Bose–Einstein statistics, and the structure is frozen at every temperature. Anharmonicity, the long free paths of sound waves, any electrons' heat and a film's interfaces are left out.", "known_error": "It usually reads low, and it failed its check on films. For about 55 bulk oxide glasses at room temperature, it gave a median 0.8 of the measured value, and 0.65 to 1.1 for eight in ten. About a quarter of those were measured as diffusivities, which we multiplied by our own heat capacities. For 19 oxide and nitride films the median was 0.8 too, but that range was 0.5 to 1.6, and it predicted the changes between one laboratory's films no better than assuming none. In–Zn and In–Ga–Zn oxides read 0.45 to 0.75, and no oxide of Hf or Zr could be checked. Other temperatures are nearly unchecked, and the cold values can be much lower still, as Si₃N₄'s was at 100 K.", "at_300_k_w_per_m_k": 0.889, "along_x_y_and_z_at_300_k_w_per_m_k": [0.851, 0.911, 0.903], "by_temperature_w_per_m_k": {"100 K": 0.459, "150 K": 0.635, "200 K": 0.751, "250 K": 0.831, "300 K": 0.889, "400 K": 0.963, "500 K": 1.01, "600 K": 1.03}}, "dielectric_response": {"method": "Perturbation theory in r²SCAN+rVV10 by our DFT code, on a shifted 2×2×2 mesh, with the ions' part from the harmonic modes at Γ. One soft mode can dominate that part in a cell.", "known_error": "These weren't themselves checked against measurements. In 356 oxide cells both constants were a median 2% above those of a method in VASP, whose static constant erred by about 25% against measured oxides. That one was 1.6 to 1.8 times too high for five of nine films with much La or Zr, and only 0.4 to 0.6 of the four highest measured constants, those of Nb₂O₅, SrTa₂O₆, LaLuO₃ and a bismuth borate.", "electronic_dielectric_constant": 2.65, "static_dielectric_constant": 8.43, "mean_born_charges_e": {"Al": 2.57, "Ca": 2.34, "O": -1.78, "Si": 3.01}}, "run_times": ["r²SCAN+rVV10 relaxation, perturbation theory with a field and Allen–Feldman sums in our DFT code (104 atoms): 437 s on 16 vCPUs (AMD EPYC)."]}